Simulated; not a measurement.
{"formula": "Ca2Rh3Si", "space_group": "P6_3/mmc", "property": "Bader charges", "method": {"name": "r²SCAN, with Bader's analysis of the density", "program": "our DFT code", "known_error": "In our tests on over 100 crystals, our DFT code's and VASP's mean charges of an element differed by 0.01 e in the median, and by about 0.3 e at most, in perchlorates, where our DFT code's match a calculation with all the electrons."}, "notes": ["A Bader charge is not an oxidation state: in a salt it's usually smaller, and in an alloy it also counts how the atoms share the space.", "Our own script averages the atoms' charges, and gives any maximum of the density on a bond between two like atoms of a non-metal or metalloid to those atoms.", "Electrons between the atoms, as in an electride, count as an atom's unless the density has a maximum there."], "values": {"mean_charges_e": {"Ca": 1.29, "Rh": -0.98, "Si": 0.35}, "mean_basin_volumes_Å3": {"Ca": 12.4, "Rh": 21.1, "Si": 14.4}}, "structure": {"cell": {"a": 5.533, "c": 7.737}, "sites": [["Ca", "4f", "1/3", "2/3", 0.0654], ["Rh", "6h", 0.8336, 0.6672, 0.25], ["Si", "2a", 0, 0, 0]], "relaxed_in": "r²SCAN", "starting_structure": "a calculated one from the Alexandria database"}, "ground_state": {"method": "r²SCAN", "program": "our DFT code", "energy_above_hull_meV_per_atom": 68, "magnetic_order": "none"}, "notes_on_the_results": {"notes": ["The remaining notes are on the crystal's structure and ground state.", "The crystal lies 68 meV per atom above another structure of this formula, one from OQMD in space group R-3m."]}, "run_times": {"this_property": ["Our DFT code, r²SCAN single point with Bader charges (12 atoms, 567 k-points): 38 s on 4 vCPUs (Intel Xeon)."]}}